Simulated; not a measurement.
{"formula": "Rb2NaAsBr6", "space_group": "P2_1/c", "property": "band gap", "method": {"name": "HSE06, without phonons or spin–orbit coupling, but for the values that name the coupling", "program": "dft", "known_error": "In our tests on 150 semiconductors to which it gave 1 to 4 eV, HSE06 missed the measured gap by 0.3 eV on average, and was up to about 1 eV too narrow in ionic ones."}, "notes": ["In our tests on 16 gaps under 4 eV, HSE06 with the coupling was 0.2 eV narrower than measured on average, and it can be 1 eV narrower in an ionic crystal.", "Coordinates of k are in the reciprocal axes of the conventional cell."], "values": {"band_gap_eV": 3.44, "gap_type": "indirect", "valence_top_at": "Γ", "conduction_bottom_at": "zone-boundary point k = (0.5, 0, −1)", "least_direct_gap_eV": 3.64, "least_direct_gap_at": "zone-boundary point k = (0.5, 0, −1)", "band_gap_with_spin_orbit_eV": 3.37}, "structure": {"cell": {"a": 7.546, "b": 7.737, "c": 13.296, "beta": 124.8}, "sites": [["Rb", "4e", 0.2687, 0.0597, 0.7505], ["Na", "2a", 0, 0, 0], ["As", "2d", 0.5, 0, 0.5], ["Br", "4e", 0.1976, -0.0013, 0.2611], ["Br", "4e", 0.2465, 0.6921, 0.0336], ["Br", "4e", 0.3381, 0.2144, 0.0285]], "relaxed_in": "r²SCAN+rVV10", "starting_structure": "a calculated one from the Alexandria database"}, "ground_state": {"method": "r²SCAN+rVV10", "program": "dft", "energy_above_hull_meV_per_atom": 28, "band_gap_eV": 2.94, "magnetic_order": "none"}, "notes_on_the_results": {"notes": ["The gap with spin–orbit coupling is HSE06's, less the 0.07 eV that the coupling takes from the gap in r²SCAN on this structure."]}, "run_times": {"this_property": ["HSE06 single point with band energies (20 atoms, 18 k-points, bands at 6 k-points): 30 s on 32 vCPUs (Intel Xeon).", "r²SCAN single point (20 atoms, 18 k-points): 15 s on 4 vCPUs (Intel Xeon).", "r²SCAN single point (20 atoms, 75 k-points): 18 s on 16 vCPUs (Intel Xeon).", "r²SCAN single point with band energies, 3 runs (20 atoms, 18 k-points): from 8 s (bands at 69 k-points) to 21 s (bands at 33 k-points) on 16 vCPUs, summing to 40 s.", "r²SCAN+SOC single point with band energies (20 atoms, 18 k-points, with a search for the band edges over many further k-points): 48 s on 16 vCPUs (Intel Xeon).", "Together these used 45 vCPU-minutes.", "Of these, the runs added for a study of the band edges with spin–orbit coupling (methods run: r²SCAN, r²SCAN+SOC) used 29 vCPU-minutes.", "A calculation may also rest on runs that weren't added for it."]}}